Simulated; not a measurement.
{"formula": "SrLa2Ag6", "space_group": "P6/mmm", "property": "plasma frequency and Fermi velocity", "method": {"name": "r²SCAN", "program": "The DFT code and BoltzTraP2 26.3.1", "known_error": "In our tests on 28 metals, its plasma frequencies missed the measured ones by 13% in the median and were mostly too high, most of all in the magnets Fe and FeSn, at 1.7 and 2.6 times the measured."}, "notes": ["BoltzTraP2 interpolated the bands from 540 irreducible k-points. The sums over the Fermi surface are at 300 K, without spin–orbit coupling. The plasma frequency is Drude's, unscreened. All electrons are taken to have one mean free path λ, which isn't calculated. Correlations that make electrons heavier are left out."], "values": {"plasma_frequency_eV": 4.11, "rms_fermi_velocity_1e5_m_per_s": 4.95, "resistivity_times_mean_free_path_1e-16_ohm_m2": 15.3, "lowest_plasma_frequency_eV": 3.36, "highest_plasma_frequency_eV": 4.45, "resistivity_times_mean_free_path_along_best_axis_1e-16_ohm_m2": 13.7, "resistivity_times_mean_free_path_along_worst_axis_1e-16_ohm_m2": 19.8}, "structure": {"cell": {"a": 8.297, "c": 3.816}, "sites": [["Sr", "1a", 0, 0, 0], ["La", "2c", "1/3", "2/3", 0], ["Ag", "6k", 0.3342, 0, 0.5]], "relaxed_in": "r²SCAN", "starting_structure": "a calculated one from the Alexandria database"}, "ground_state": {"method": "r²SCAN", "program": "dft", "energy_above_hull_meV_per_atom": 22, "magnetic_order": "none"}, "notes_on_the_results": {"notes": ["The plasma frequency is 4.45 eV in the ab plane and 3.36 along c, with a root mean square of 4.11. On their own k-mesh, these sums have 0.67 states per eV and atom at the Fermi level.", "The resistivity times λ is 13.7 × 10⁻¹⁶ Ω m² in the ab plane and 19.8 along c, with a harmonic mean of 15.3."]}, "run_times": {"this_property": ["r²SCAN single point with band energies, 2 runs (9 atoms, 250 k-points): 23 s (bands at 49 k-points) and 29 s (bands at 90 k-points) on 4 vCPUs (AMD EPYC).", "r²SCAN single point with band energies, 5 runs (9 atoms, 250 k-points): from 12 s (bands at 208 k-points) to 20 s (bands at 540 k-points) on 16 vCPUs (AMD EPYC), summing to 81 s.", "BoltzTraP2, band interpolation and Boltzmann transport, 4 runs (9 atoms): from 4 s (7 bands, 49 irreducible k-points) to 7 s (7 bands, 540 irreducible k-points) on 4 vCPUs (AMD EPYC), summing to 23 s.", "Together these used 27 vCPU-minutes."]}}